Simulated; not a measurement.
{"formula": "Ni4Nb2O9", "space_group": "Pbcn", "property": "band gap", "method": {"name": "HSE06, without phonons or spin–orbit coupling", "program": "dft", "known_error": "In our tests on 44 magnetic insulators of 3d metals, HSE06 missed the measured gap, mostly an edge of absorption, by 0.7 eV on average, and was usually too wide."}, "notes": ["The least direct gap is taken within one spin.", "HSE06's band edges were sought on its k-mesh, at points where the ground state's bands lie at or near their edges, and where its own levels pointed to a narrower gap. So a place that symmetry doesn't fix is usually taken from those bands, and is only rough.", "Excitations within a partly filled d shell can absorb light far below this gap.", "Coordinates of k are in the reciprocal axes of the conventional cell.", "The remaining notes are on the crystal's structure and ground state.", "r²SCAN+U can choose the wrong magnetic order, or give one to a crystal that really has none."], "structure": {"cell": {"a": 8.734, "b": 5.078, "c": 14.343}, "sites": [["Ni", "8d", 0.1638, -0.004, 0.187], ["Ni", "8d", 0.1649, 0.0067, 0.502], ["Nb", "8d", 0.0303, 0.5041, 0.8551], ["O", "4c", 0, 0.785, 0.25], ["O", "8d", 0.0048, 0.1652, 0.0856], ["O", "8d", 0.1491, 0.348, 0.2512], ["O", "8d", 0.1654, 0.3338, 0.5967], ["O", "8d", 0.1698, 0.3288, 0.9274]], "relaxed_in": "r²SCAN+U (U = 2.4 eV on Ni)", "starting_structure": "a measured one from the Crystallography Open Database"}, "values": {"band_gap_eV": 3.91, "gap_type": "indirect", "valence_top_at": "zone-boundary point k = (0.5, 0.5, 0)", "conduction_bottom_at": "Γ", "least_direct_gap_eV": 3.97, "least_direct_gap_at": "near k = (0, 0.4, 0)", "sizes_of_the_largest_moments_within_atomic_spheres_μB": {"Ni": 1.69}}, "ground_state": {"method": "r²SCAN+U", "program": "dft", "energy_above_hull_meV_per_atom": 12, "band_gap_eV": 2.83, "magnetic_order": "ferrimagnetic"}, "notes_on_the_results": {"notes": ["Both edges belong to the spin of the positive moments.", "The remaining notes are on the crystal's structure and ground state.", "Its opposed Ni moments are equal, as in an antiferromagnet, and it counts as ferrimagnetic only because no symmetry relates their sites."]}, "run_times": {"this_property": ["HSE06 single point with band energies (60 atoms, 8 k-points, bands at 1 k-point, spin-polarised): 1.8 min on 32 vCPUs (AMD EPYC)."]}}